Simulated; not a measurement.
{"subject": "A step of wet etching: the Si–N bond of Si(NH₂)₂F–NHSiH₃, attacked in water by water, helped by NH₃, with 3 further water molecules", "context": "The cluster is a free molecule that stands for one site of silicon nitride, with no lattice to hold it. The etchant is met in ammonia and the SC-1 clean. Clusters and etchants are crossed systematically, so this needn't be a workable etch, and one step's rate isn't a film's etch rate.", "cluster_smiles": "N[Si:1](N)(F)[NH:2][SiH3]", "etchant_smiles": "[OH2:3].N", "numbered_atoms": "1 is the centre, 2 leaves it, and 3 or an atom like it attacks. Protons on N, O, S and halogens are free to move, so the names are of the starting forms.", "total_charge": 0, "method": {"search": "A learned potential (OrbMol-v2), with a correction for the solvent that we fitted to DFT, searched at random for the complexes, intermediates and saddles, with protons passing directly or by way of the other molecules. It kept only paths on which the named etchant breaks the named bond, though a water may bind the centre too, and which leave the cluster's other bonds whole. So an attack by another of the molecules, on another bond or on a capping group may be faster. Most of that search ran on a quicker network that we taught to copy the potential, which then refined the lowest. All structures are closed shells, so no path by way of radicals, or of the solid's own electrons and holes, was searched.", "structures_and_vibrations": "B3LYP-D4 in PySCF, in a C-PCM continuum of water with SMD's radii (but at least 2 Å for metals), then converged the lowest candidates, followed each saddle downhill to both its ends by relaxations in short steps, and gave the vibrations, by differences of its forces. Its basis is def2-SVP on H to F, and def2-TZVP on heavier atoms without the main groups' f functions, with diffuse functions on N, chalcogens and halogens. Every structure, vibration and energy here is from DFT or beyond. ", "energies": "Final energies are single points by PySCF, in the def2-TZVPD basis with density fitting, in SMD's continuum of water at 25 °C, with SMD18's radii for Br and I and at least 2 Å for each metal. Elements past Kr have def2's scalar-relativistic core potentials, and there is no other relativity, no spin–orbit coupling and no counterpoise correction. The second continuum is C-PCM, with 1.2 times the van der Waals radii (1.32 Å for H, and at least 2.4 Å for metals) and no surface tensions. The values in a vacuum are on the same structures. There most ions with two or more negative charges don't bind their last electrons, which only the basis holds in. CCSD(T) is a composite estimate of its basis limit in a vacuum, with ωB97M-V's solvation energy added: Hartree–Fock in quadruple zeta, MP2's correlation extrapolated from triple and quadruple zeta (both by PySCF), and Psi4's DLPNO-CCSD(T) less its local MP2 in triple zeta, with its normal cut-offs, but for a tight one on pairs and looser ones on triples. The bases are jun-cc-pV(n+d)Z for H, B to F and Al to Cl, cc-pwCVnZ for the d block, and aug-cc-pwCVnZ less its highest diffuse shell for the heavier p block, with core potentials from Cu on. The d block's outer cores and the heavier p block's d shells are correlated, and other cores are frozen. On 14 small reactions of ours, the local approximation was 0.014 eV (0.6% of their mean size) from canonical CCSD(T) on average, and at most 0.04 eV (3%), and bound every complex a little too weakly.", "charges_and_bond_orders": "Charges, Wiberg's bond orders (both in intrinsic atomic orbitals) and frontier levels are ωB97M-V's in SMD. Atoms are numbered by their lines in that point's own structure, and angles are in degrees.", "free_energies": "A free energy adds to each method's energy the zero-point and thermal terms of a rigid rotor and harmonic oscillator, with Grimme's free-rotor entropy for soft modes, at 1 mol/L. Each state is the lowest arrangement that was found for it, with no symmetry number or entropy of conformers, so values are for one bond. Changes of conformer and of hydrogen bonds, the moves of protons away from an intermediate's centre or within the reactants' and products' complexes, and a metal's uptake of water are all taken to be fast.", "barriers_and_rates": "The barrier is the largest rise in free energy along the path, from the separate reactants, their complex, or any intermediate that is reached before that rise's top. B3LYP-D4, with estimated thermal terms, judges which minima off the path are so reached. But where such a minimum seemed deep enough to raise the barrier, and its way in lay within about 30 kJ/mol of that top, ωB97M-V at 25 °C settles it for all methods. Every method's barrier is along the path that is lowest by ωB97M-V, which needn't be its own lowest. Rates are Eyring's, with no tunnelling or recrossing. The continuum is that of pure water at 25 °C at every temperature, which is a rough stand-in for a hot or concentrated bath, and its own entropy is counted in the energy. Bringing molecules together costs a gas's entropy here, so a barrier from the separate reactants probably grows too fast with temperature, by roughly 15 kJ/mol in 100 K, and these rates give no reliable activation energy."}, "known_errors": "These calculations missed their check against measurements, in every method. On 31 measured rates of molecules in water, ωB97M-V's barriers are 13 kJ/mol (17%) off on average, which is over a hundredfold in rate. It orders 49 of 53 clearly different pairs of molecules' rates rightly, but its differences are about as far off as the measured ones are large. Against 19 etch rates of Si, Ge and their compounds, each taken as one site's barrier, it's 27 kJ/mol (30%) off, and orders only 16 of 21 clear pairs rightly, so it doesn't predict selectivities. Its 22 activation energies are 30 kJ/mol (51%) too low on average. No molecule tested an oxidation, fluoride's attack on Si, or any bond of Si or Ge but Si–O, and nothing tested HfO₂, ZrO₂, a low-k film or any III–V compound but AlN. For Si–N bonds, ωB97M-V's barriers are 38 kJ/mol (40%) too low on average against six etch rates of silicon nitride, and they wrongly make it faster than silica in dilute HF. Water's own path also runs in such a bath, so a barrier above water's doesn't mean that this etchant slows the step. In our own tests, three new searches in place of the one, with an earlier and less thorough way of following them up, moved 102 barriers by 4 kJ/mol (6%) on average, 13 of them by over 10, and by at most 26. Converging and vibrating the structures again in a triple-zeta basis on every atom moved 21 smaller cases' barriers by 1.2 kJ/mol (1.4%) on average, and by at most 4. The forces leave out the grid's response. Adding it, on a finer grid, moved 34 structures' free energies by 0.3 kJ/mol on average (0.4% of a typical barrier), and by at most 3.", "separate_reactants": {"about": "The zero of every level is the cluster alone at 1 mol/L, and the etchant together with its waters at 1 mol/L, each in the continuum.", "cluster": {"centre": "Si2", "centre's_charge": 1.85, "centre's_neighbours": [{"atoms": "Si2–N5", "group": "NH(Si), which leaves", "length_ang": 1.715, "bond_order": 0.76, "charge": -1.21, "hydrogen_bonds_accepted": 0}, {"atoms": "Si2–N1", "group": "NH₂", "length_ang": 1.704, "bond_order": 0.82, "charge": -1.06, "hydrogen_bonds_accepted": 0, "angle_from_the_leaving_atom": 121}, {"atoms": "Si2–N3", "group": "NH₂", "length_ang": 1.691, "bond_order": 0.86, "charge": -1.05, "hydrogen_bonds_accepted": 0, "angle_from_the_leaving_atom": 106}, {"atoms": "Si2–F4", "group": "F", "length_ang": 1.635, "bond_order": 0.59, "charge": -0.6, "hydrogen_bonds_accepted": 0, "angle_from_the_leaving_atom": 104}], "highest_filled_eV": -9.524, "lowest_empty_eV": 0.815}, "etchant_with_its_waters": {"molecules": "NH₃ + 4 H₂O", "highest_filled_eV": -10.638, "imaginary_modes_counted_as_real_per_cm": ["34i"]}}, "mechanism": "associative: the centre takes a new group, and the bond breaks afterwards", "lowest_path_found": [{"point": "the reactants' complex", "molecules": "Si₂H₈N₃F + NH₃ + 4 H₂O", "free_energy_at_25_C_kJ_per_mol": {"ωB97M-V": 27.3, "PBE0-D3(BJ)": 22.3, "r²SCAN-D4": 23.3, "LC-ωPBE-D3(BJ)": 27.0, "ωB97M-V in C-PCM": 37.2}, "energy_without_thermal_terms_by_ωB97M-V_kJ_per_mol": -37.2, "centre": "Si2", "centre's_charge": 1.86, "centre's_neighbours": [{"atoms": "Si2–N5", "group": "NH(Si), which leaves", "length_ang": 1.702, "bond_order": 0.8, "charge": -1.19, "hydrogen_bonds_accepted": 0}, {"atoms": "Si2–N1", "group": "NH₂", "length_ang": 1.716, "bond_order": 0.8, "charge": -1.02, "hydrogen_bonds_accepted": 1, "angle_from_the_leaving_atom": 113}, {"atoms": "Si2–N3", "group": "NH₂", "length_ang": 1.706, "bond_order": 0.82, "charge": -1.03, "hydrogen_bonds_accepted": 1, "angle_from_the_leaving_atom": 112}, {"atoms": "Si2–F4", "group": "F", "length_ang": 1.636, "bond_order": 0.59, "charge": -0.59, "hydrogen_bonds_accepted": 0, "angle_from_the_leaving_atom": 102}]}, {"point": "saddle 1", "what": "Between the two ends of its descents, Si2–O10 forms and H28 moves from O10 to N8.", "unstable_mode_per_cm": "119i", "that_mode_mostly_changes": ["Si2–O10"], "free_energy_at_25_C_kJ_per_mol": {"ωB97M-V": 48.6, "PBE0-D3(BJ)": 46.6, "r²SCAN-D4": 41.6, "LC-ωPBE-D3(BJ)": 49.8, "ωB97M-V in C-PCM": 57.0}, "energy_without_thermal_terms_by_ωB97M-V_kJ_per_mol": -23.1, "centre": "Si2", "centre's_charge": 1.82, "centre's_neighbours": [{"atoms": "Si2–N5", "group": "NH(Si), which leaves", "length_ang": 1.721, "bond_order": 0.77, "charge": -1.19, "hydrogen_bonds_accepted": 0}, {"atoms": "Si2–N1", "group": "NH₂", "length_ang": 1.736, "bond_order": 0.76, "charge": -1.0, "hydrogen_bonds_accepted": 1, "angle_from_the_leaving_atom": 119}, {"atoms": "Si2–N3", "group": "NH₂", "length_ang": 1.731, "bond_order": 0.77, "charge": -1.01, "hydrogen_bonds_accepted": 1, "angle_from_the_leaving_atom": 120}, {"atoms": "Si2–F4", "group": "F", "length_ang": 1.661, "bond_order": 0.55, "charge": -0.61, "hydrogen_bonds_accepted": 0, "angle_from_the_leaving_atom": 97}, {"atoms": "Si2–O10", "group": "OH₂", "length_ang": 2.405, "bond_order": 0.17, "charge": -0.74, "hydrogen_bonds_accepted": 1, "angle_from_the_leaving_atom": 84}], "other_changing_bonds": [{"atoms": "O10–H28", "length_ang": 1.026, "bond_order": 0.67}]}, {"point": "intermediate 1", "what": "an adduct", "molecules": "Si₂H₉N₃OF⁻ + NH₄⁺ + 3 H₂O", "free_energy_at_25_C_kJ_per_mol": {"ωB97M-V": 25.2, "PBE0-D3(BJ)": 20.3, "r²SCAN-D4": 12.9, "LC-ωPBE-D3(BJ)": 20.7, "ωB97M-V in C-PCM": 30.4}, "energy_without_thermal_terms_by_ωB97M-V_kJ_per_mol": -57.3, "centre": "Si2", "centre's_charge": 1.78, "centre's_neighbours": [{"atoms": "Si2–N5", "group": "NH(Si), which leaves", "length_ang": 1.753, "bond_order": 0.72, "charge": -1.18, "hydrogen_bonds_accepted": 0}, {"atoms": "Si2–N1", "group": "NH₂", "length_ang": 1.768, "bond_order": 0.71, "charge": -1.0, "hydrogen_bonds_accepted": 1, "angle_from_the_leaving_atom": 119}, {"atoms": "Si2–N3", "group": "NH₂", "length_ang": 1.77, "bond_order": 0.71, "charge": -0.99, "hydrogen_bonds_accepted": 1, "angle_from_the_leaving_atom": 118}, {"atoms": "Si2–F4", "group": "F", "length_ang": 1.782, "bond_order": 0.42, "charge": -0.67, "hydrogen_bonds_accepted": 0, "angle_from_the_leaving_atom": 87}, {"atoms": "Si2–O10", "group": "OH", "length_ang": 1.782, "bond_order": 0.54, "charge": -0.93, "hydrogen_bonds_accepted": 1, "angle_from_the_leaving_atom": 93}]}, {"point": "saddle 2", "what": "Between the two ends of its descents, H22 moves from N8 to N1.", "unstable_mode_per_cm": "1010i", "that_mode_mostly_changes": ["N1–H22", "N8–H22"], "free_energy_at_25_C_kJ_per_mol": {"ωB97M-V": 23.0, "PBE0-D3(BJ)": 14.4, "r²SCAN-D4": 6.5, "LC-ωPBE-D3(BJ)": 13.8, "ωB97M-V in C-PCM": 32.9}, "energy_without_thermal_terms_by_ωB97M-V_kJ_per_mol": -43.4, "note": "By ωB97M-V, with the thermal terms, it lies under a neighbouring minimum, and so is no barrier from that side.", "centre": "Si2", "centre's_charge": 1.79, "centre's_neighbours": [{"atoms": "Si2–N5", "group": "NH(Si), which leaves", "length_ang": 1.742, "bond_order": 0.74, "charge": -1.18, "hydrogen_bonds_accepted": 0}, {"atoms": "Si2–N1", "group": "NH₂", "length_ang": 1.808, "bond_order": 0.62, "charge": -0.91, "hydrogen_bonds_accepted": 1, "angle_from_the_leaving_atom": 115}, {"atoms": "Si2–N3", "group": "NH₂", "length_ang": 1.75, "bond_order": 0.75, "charge": -0.99, "hydrogen_bonds_accepted": 1, "angle_from_the_leaving_atom": 123}, {"atoms": "Si2–F4", "group": "F", "length_ang": 1.761, "bond_order": 0.44, "charge": -0.66, "hydrogen_bonds_accepted": 0, "angle_from_the_leaving_atom": 88}, {"atoms": "Si2–O9", "group": "OH", "length_ang": 1.787, "bond_order": 0.53, "charge": -0.87, "hydrogen_bonds_accepted": 2, "angle_from_the_leaving_atom": 93}], "other_changing_bonds": [{"atoms": "N1–H22", "length_ang": 1.353, "bond_order": 0.39}, {"atoms": "N8–H22", "length_ang": 1.258, "bond_order": 0.48}]}, {"point": "intermediate 2", "what": "an adduct", "molecules": "Si₂H₁₀N₃OF + NH₃ + 3 H₂O", "free_energy_at_25_C_kJ_per_mol": {"ωB97M-V": -18.5, "PBE0-D3(BJ)": -20.0, "r²SCAN-D4": -27.8, "LC-ωPBE-D3(BJ)": -19.6, "ωB97M-V in C-PCM": -14.7}, "energy_without_thermal_terms_by_ωB97M-V_kJ_per_mol": -98.0, "centre": "Si2", "centre's_charge": 1.8, "centre's_neighbours": [{"atoms": "Si2–N5", "group": "NH(Si), which leaves", "length_ang": 1.738, "bond_order": 0.75, "charge": -1.19, "hydrogen_bonds_accepted": 0}, {"atoms": "Si2–N1", "group": "NH₂", "length_ang": 1.755, "bond_order": 0.73, "charge": -1.01, "hydrogen_bonds_accepted": 1, "angle_from_the_leaving_atom": 123}, {"atoms": "Si2–N3", "group": "NH₃", "length_ang": 1.996, "bond_order": 0.42, "charge": -0.77, "hydrogen_bonds_accepted": 0, "angle_from_the_leaving_atom": 90}, {"atoms": "Si2–F4", "group": "F", "length_ang": 1.725, "bond_order": 0.47, "charge": -0.64, "hydrogen_bonds_accepted": 0, "angle_from_the_leaving_atom": 91}, {"atoms": "Si2–O9", "group": "OH", "length_ang": 1.67, "bond_order": 0.71, "charge": -0.91, "hydrogen_bonds_accepted": 1, "angle_from_the_leaving_atom": 119}]}, {"point": "saddle 3", "what": "Between the two ends of its descents, H26 moves from O9 to N8.", "unstable_mode_per_cm": "532i", "that_mode_mostly_changes": ["O9–H26", "N8–H26"], "free_energy_at_25_C_kJ_per_mol": {"ωB97M-V": -5.0, "PBE0-D3(BJ)": -10.8, "r²SCAN-D4": -22.9, "LC-ωPBE-D3(BJ)": -10.4, "ωB97M-V in C-PCM": 4.4}, "energy_without_thermal_terms_by_ωB97M-V_kJ_per_mol": -72.3, "note": "By ωB97M-V, with the thermal terms, it lies under a neighbouring minimum, and so is no barrier from that side.", "centre": "Si2", "centre's_charge": 1.78, "centre's_neighbours": [{"atoms": "Si2–N5", "group": "NH(Si), which leaves", "length_ang": 1.743, "bond_order": 0.74, "charge": -1.18, "hydrogen_bonds_accepted": 0}, {"atoms": "Si2–N1", "group": "NH₂", "length_ang": 1.761, "bond_order": 0.72, "charge": -1.0, "hydrogen_bonds_accepted": 1, "angle_from_the_leaving_atom": 123}, {"atoms": "Si2–N3", "group": "NH₃", "length_ang": 2.055, "bond_order": 0.38, "charge": -0.77, "hydrogen_bonds_accepted": 0, "angle_from_the_leaving_atom": 88}, {"atoms": "Si2–F4", "group": "F", "length_ang": 1.736, "bond_order": 0.46, "charge": -0.65, "hydrogen_bonds_accepted": 0, "angle_from_the_leaving_atom": 90}, {"atoms": "Si2–O9", "group": "O", "length_ang": 1.639, "bond_order": 0.79, "charge": -0.99, "hydrogen_bonds_accepted": 3, "angle_from_the_leaving_atom": 120}], "other_changing_bonds": [{"atoms": "N8–H26", "length_ang": 1.208, "bond_order": 0.52}, {"atoms": "O9–H26", "length_ang": 1.302, "bond_order": 0.34}]}, {"point": "intermediate 3", "what": "an adduct", "molecules": "Si₂H₉N₃OF⁻ + NH₄⁺ + 3 H₂O", "free_energy_at_25_C_kJ_per_mol": {"ωB97M-V": 3.4, "PBE0-D3(BJ)": -1.5, "r²SCAN-D4": -13.1, "LC-ωPBE-D3(BJ)": -1.3, "ωB97M-V in C-PCM": 13.8}, "energy_without_thermal_terms_by_ωB97M-V_kJ_per_mol": -72.7, "centre": "Si2", "centre's_charge": 1.77, "centre's_neighbours": [{"atoms": "Si2–N5", "group": "NH(Si), which leaves", "length_ang": 1.745, "bond_order": 0.74, "charge": -1.18, "hydrogen_bonds_accepted": 0}, {"atoms": "Si2–N1", "group": "NH₂", "length_ang": 1.766, "bond_order": 0.71, "charge": -1.0, "hydrogen_bonds_accepted": 1, "angle_from_the_leaving_atom": 122}, {"atoms": "Si2–N3", "group": "NH₃", "length_ang": 2.067, "bond_order": 0.37, "charge": -0.77, "hydrogen_bonds_accepted": 0, "angle_from_the_leaving_atom": 88}, {"atoms": "Si2–F4", "group": "F", "length_ang": 1.742, "bond_order": 0.46, "charge": -0.65, "hydrogen_bonds_accepted": 0, "angle_from_the_leaving_atom": 90}, {"atoms": "Si2–O9", "group": "O", "length_ang": 1.629, "bond_order": 0.82, "charge": -1.03, "hydrogen_bonds_accepted": 3, "angle_from_the_leaving_atom": 121}], "imaginary_modes_counted_as_real_per_cm": ["34i"]}, {"point": "saddle 4", "what": "Between the two ends of its descents, H16 moves from N8 to N5.", "unstable_mode_per_cm": "885i", "that_mode_mostly_changes": ["N8–H16", "N5–H16"], "free_energy_at_25_C_kJ_per_mol": {"ωB97M-V": 33.2, "PBE0-D3(BJ)": 24.6, "r²SCAN-D4": 12.8, "LC-ωPBE-D3(BJ)": 24.3, "ωB97M-V in C-PCM": 45.8}, "energy_without_thermal_terms_by_ωB97M-V_kJ_per_mol": -28.0, "centre": "Si2", "centre's_charge": 1.78, "centre's_neighbours": [{"atoms": "Si2–N5", "group": "NH₂(Si), which leaves", "length_ang": 1.844, "bond_order": 0.55, "charge": -1.03, "hydrogen_bonds_accepted": 0}, {"atoms": "Si2–N1", "group": "NH₃", "length_ang": 2.057, "bond_order": 0.37, "charge": -0.77, "hydrogen_bonds_accepted": 0, "angle_from_the_leaving_atom": 87}, {"atoms": "Si2–N3", "group": "NH₂", "length_ang": 1.716, "bond_order": 0.83, "charge": -1.04, "hydrogen_bonds_accepted": 0, "angle_from_the_leaving_atom": 119}, {"atoms": "Si2–F4", "group": "F", "length_ang": 1.729, "bond_order": 0.47, "charge": -0.64, "hydrogen_bonds_accepted": 0, "angle_from_the_leaving_atom": 87}, {"atoms": "Si2–O10", "group": "O", "length_ang": 1.611, "bond_order": 0.88, "charge": -1.03, "hydrogen_bonds_accepted": 3, "angle_from_the_leaving_atom": 114}], "other_changing_bonds": [{"atoms": "N5–H16", "length_ang": 1.232, "bond_order": 0.5}, {"atoms": "N8–H16", "length_ang": 1.394, "bond_order": 0.36}]}, {"point": "intermediate 4", "what": "an adduct", "molecules": "Si₂H₁₀N₃OF + NH₃ + 3 H₂O", "free_energy_at_25_C_kJ_per_mol": {"ωB97M-V": 13.7, "PBE0-D3(BJ)": 13.2, "r²SCAN-D4": 4.0, "LC-ωPBE-D3(BJ)": 9.8, "ωB97M-V in C-PCM": 26.9}, "energy_without_thermal_terms_by_ωB97M-V_kJ_per_mol": -56.5, "centre": "Si2", "centre's_charge": 1.79, "centre's_neighbours": [{"atoms": "Si2–N5", "group": "NH₂(Si), which leaves", "length_ang": 1.973, "bond_order": 0.43, "charge": -0.95, "hydrogen_bonds_accepted": 0}, {"atoms": "Si2–N1", "group": "NH₃", "length_ang": 1.997, "bond_order": 0.41, "charge": -0.76, "hydrogen_bonds_accepted": 0, "angle_from_the_leaving_atom": 171}, {"atoms": "Si2–N3", "group": "NH₂", "length_ang": 1.713, "bond_order": 0.83, "charge": -1.04, "hydrogen_bonds_accepted": 0, "angle_from_the_leaving_atom": 91}, {"atoms": "Si2–F4", "group": "F", "length_ang": 1.662, "bond_order": 0.55, "charge": -0.62, "hydrogen_bonds_accepted": 0, "angle_from_the_leaving_atom": 87}, {"atoms": "Si2–O10", "group": "O", "length_ang": 1.605, "bond_order": 0.87, "charge": -1.05, "hydrogen_bonds_accepted": 3, "angle_from_the_leaving_atom": 94}]}, {"point": "saddle 5", "what": "Between the two ends of its descents, Si2–N5 breaks.", "unstable_mode_per_cm": "173i", "that_mode_mostly_changes": ["Si2–N5"], "free_energy_at_25_C_kJ_per_mol": {"ωB97M-V": 28.4, "PBE0-D3(BJ)": 26.4, "r²SCAN-D4": 17.9, "LC-ωPBE-D3(BJ)": 28.3, "ωB97M-V in C-PCM": 40.1}, "energy_without_thermal_terms_by_ωB97M-V_kJ_per_mol": -45.1, "centre": "Si2", "centre's_charge": 1.83, "centre's_neighbours": [{"atoms": "Si2–N5", "group": "NH₂(Si), which leaves", "length_ang": 2.418, "bond_order": 0.21, "charge": -0.97, "hydrogen_bonds_accepted": 0}, {"atoms": "Si2–N1", "group": "NH₃", "length_ang": 1.886, "bond_order": 0.5, "charge": -0.79, "hydrogen_bonds_accepted": 0, "angle_from_the_leaving_atom": 172}, {"atoms": "Si2–N3", "group": "NH₂", "length_ang": 1.724, "bond_order": 0.78, "charge": -1.02, "hydrogen_bonds_accepted": 1, "angle_from_the_leaving_atom": 84}, {"atoms": "Si2–F4", "group": "F", "length_ang": 1.638, "bond_order": 0.58, "charge": -0.6, "hydrogen_bonds_accepted": 0, "angle_from_the_leaving_atom": 80}, {"atoms": "Si2–O10", "group": "O", "length_ang": 1.578, "bond_order": 0.99, "charge": -1.08, "hydrogen_bonds_accepted": 2, "angle_from_the_leaving_atom": 87}]}, {"point": "the products' complex", "molecules": "SiH₇N₂O₂F + SiH₅N + NH₃ + 2 H₂O", "free_energy_at_25_C_kJ_per_mol": {"ωB97M-V": -42.1, "PBE0-D3(BJ)": -39.5, "r²SCAN-D4": -49.1, "LC-ωPBE-D3(BJ)": -42.1, "ωB97M-V in C-PCM": -37.5}, "energy_without_thermal_terms_by_ωB97M-V_kJ_per_mol": -115.2, "centre": "Si2", "centre's_charge": 1.84, "centre's_neighbours": [{"atoms": "Si2–N5", "group": "NH₂(Si), which leaves", "length_ang": 3.832, "bond_order": 0, "charge": -1.01, "hydrogen_bonds_accepted": 1}, {"atoms": "Si2–N1", "group": "NH₂", "length_ang": 1.716, "bond_order": 0.82, "charge": -1.05, "hydrogen_bonds_accepted": 0}, {"atoms": "Si2–N3", "group": "NH₃", "length_ang": 1.998, "bond_order": 0.41, "charge": -0.77, "hydrogen_bonds_accepted": 0}, {"atoms": "Si2–F4", "group": "F", "length_ang": 1.712, "bond_order": 0.49, "charge": -0.66, "hydrogen_bonds_accepted": 0}, {"atoms": "Si2–O9", "group": "OH", "length_ang": 1.663, "bond_order": 0.7, "charge": -0.9, "hydrogen_bonds_accepted": 1}, {"atoms": "Si2–O11", "group": "OH", "length_ang": 1.691, "bond_order": 0.66, "charge": -0.92, "hydrogen_bonds_accepted": 1}]}], "another_path": {"mechanism": "associative: the centre takes a new group, and the bond breaks afterwards", "points": ["the reactants' complex", "saddle 1", "intermediate 1", "saddle 2", "intermediate 2", {"point": "saddle 6", "what": "Between the two ends of its descents, H16 moves from N8 to N5 and H30 moves from O10 to N8.", "unstable_mode_per_cm": "1088i", "that_mode_mostly_changes": ["N8–H16", "N5–H16"], "free_energy_at_25_C_kJ_per_mol": {"ωB97M-V": 43.9, "PBE0-D3(BJ)": 33.5, "r²SCAN-D4": 22.7, "LC-ωPBE-D3(BJ)": 34.4, "ωB97M-V in C-PCM": 59.1}, "energy_without_thermal_terms_by_ωB97M-V_kJ_per_mol": -16.4, "centre": "Si2", "centre's_charge": 1.78, "centre's_neighbours": [{"atoms": "Si2–N5", "group": "NH₂(Si), which leaves", "length_ang": 1.826, "bond_order": 0.56, "charge": -1.07, "hydrogen_bonds_accepted": 0}, {"atoms": "Si2–N1", "group": "NH₃", "length_ang": 2.123, "bond_order": 0.33, "charge": -0.77, "hydrogen_bonds_accepted": 0, "angle_from_the_leaving_atom": 86}, {"atoms": "Si2–N3", "group": "NH₂", "length_ang": 1.722, "bond_order": 0.81, "charge": -1.04, "hydrogen_bonds_accepted": 0, "angle_from_the_leaving_atom": 116}, {"atoms": "Si2–F4", "group": "F", "length_ang": 1.723, "bond_order": 0.48, "charge": -0.66, "hydrogen_bonds_accepted": 0, "angle_from_the_leaving_atom": 90}, {"atoms": "Si2–O10", "group": "O", "length_ang": 1.605, "bond_order": 0.92, "charge": -1.08, "hydrogen_bonds_accepted": 2, "angle_from_the_leaving_atom": 114}], "other_changing_bonds": [{"atoms": "N5–H16", "length_ang": 1.297, "bond_order": 0.43}, {"atoms": "N8–H16", "length_ang": 1.308, "bond_order": 0.43}], "other_imaginary_modes_counted_as_real_per_cm": ["75i"]}, "intermediate 4", "saddle 5", "the products' complex"]}, "net_reaction": {"about": "That bond's reaction with the neutral reagent, between separate molecules in the continuum with no explicit water, each at 1 mol/L but for water, which is pure. Against eight measured equilibria, ωB97M-V's net reactions are 28 kJ/mol (109%) too favourable for the four in which HF replaces a borate's OH, and 6 (47%) off on average for the rest.", "smiles": "N[Si](N)(F)N[SiH3] + O >> N[SiH3] + N[Si](N)(O)F", "free_energy_at_25_C_kJ_per_mol": {"ωB97M-V": -39.7, "PBE0-D3(BJ)": -36.4, "r²SCAN-D4": -41.8, "LC-ωPBE-D3(BJ)": -35.8, "CCSD(T)": -38.2, "ωB97M-V in C-PCM": -43.9}, "energy_without_thermal_terms_by_ωB97M-V_kJ_per_mol": -24.5}, "other_saddles_or_held_points": {"about": "These are the structures' own B3LYP-D4 energies, with no thermal terms, above the reactants' complex. None is on the paths above.", "list": [{"between": ["the products' complex", "an adduct"], "is_a_saddle": true, "energy_kJ_per_mol": -3.2, "changing_bonds_ang": ["Si–N 2.39"]}, {"between": ["intermediate 1", "an adduct"], "is_a_saddle": true, "energy_kJ_per_mol": 1.5, "changing_bonds_ang": ["O–H 1.14", "N–H 1.39"]}, {"between": ["intermediate 4", "an adduct"], "is_a_saddle": true, "energy_kJ_per_mol": 12.0, "changing_bonds_ang": ["O–H 1.21", "O–H 1.20"]}, {"between": ["intermediate 1", "an adduct"], "is_a_saddle": true, "energy_kJ_per_mol": 16.0, "changing_bonds_ang": ["N–H 1.25", "N–H 1.37"]}, {"between": ["the reactants' complex", "an adduct"], "is_a_saddle": true, "energy_kJ_per_mol": 18.0, "changing_bonds_ang": ["Si–O 2.57"]}, {"between": ["intermediate 2", "an adduct"], "is_a_saddle": true, "energy_kJ_per_mol": 22.1, "changing_bonds_ang": ["N–H 1.24", "N–H 1.38"]}]}, "starts_in_the_search": 10004, "doubts": ["Some of these results are doubtful; see the notes after them."], "series": ["Si–NHSiH₃, with NH₂ or F on the centre, in which what changes is the number of F groups on the centre", "Si(NH₂)₂F–NHSiH₃ with each etchant"], "structures_ang": {"the separate cluster": ["N 1.978 -0.869 -0.623", "Si 0.960 0.347 0.002", "N 0.680 -0.005 1.632", "F 1.819 1.703 -0.305", "N -0.572 0.676 -0.695", "Si -2.114 -0.007 -0.296", "H 1.685 -1.843 -0.571", "H 2.507 -0.700 -1.476", "H 1.382 -0.459 2.212", "H -0.009 0.494 2.191", "H -0.570 1.290 -1.511", "H -3.070 0.368 -1.366", "H -2.635 0.493 1.004", "H -2.042 -1.488 -0.196"], "the reactants' complex": ["N 1.207 -0.204 2.562", "Si 1.643 0.325 0.989", "N 1.061 1.918 0.806", "F 3.267 0.241 0.809", "N 1.093 -0.711 -0.244", "Si 1.988 -1.528 -1.487", "O -1.596 -0.767 2.481", "N -2.042 -1.853 -1.359", "O 0.458 2.102 -2.224", "O -1.907 0.937 -1.475", "O -1.803 1.734 1.207", "H 1.220 0.491 3.311", "H 1.636 -1.065 2.902", "H 1.024 2.281 -0.152", "H 1.369 2.642 1.456", "H 0.079 -0.793 -0.327", "H 2.786 -0.587 -2.313", "H 1.006 -2.224 -2.354", "H 2.929 -2.527 -0.920", "H -0.612 -0.646 2.522", "H -1.730 -1.464 1.821", "H -2.983 -2.101 -1.674", "H -1.939 -2.251 -0.422", "H -1.392 -2.361 -1.964", "H 0.207 2.847 -2.789", "H -0.399 1.659 -1.995", "H -1.954 1.223 -0.534", "H -1.919 -0.061 -1.437", "H -1.869 0.871 1.676", "H -0.829 1.872 1.127"], "saddle 1": ["N -0.910 0.329 0.941", "Si -0.562 -0.592 -0.489", "N 0.512 -1.928 -0.249", "F -1.991 -1.435 -0.566", "N -0.679 0.167 -2.028", "Si -1.921 -0.032 -3.215", "O 2.526 0.005 2.231", "N 0.981 3.221 -0.530", "O 1.030 -2.380 2.502", "O 1.517 0.608 -0.336", "O -1.389 -1.177 3.248", "H -1.789 0.846 0.878", "H -0.191 0.973 1.265", "H 0.153 -2.813 -0.611", "H 1.476 -1.817 -0.559", "H 0.065 0.814 -2.283", "H -3.259 0.399 -2.730", "H -2.057 -1.442 -3.669", "H -1.554 0.807 -4.384", "H 2.046 -0.831 2.426", "H 2.209 0.247 1.334", "H 0.256 3.384 -1.234", "H 1.774 3.816 -0.782", "H 0.615 3.579 0.356", "H 0.837 -2.285 1.532", "H 0.198 -2.061 2.918", "H 2.168 0.387 -1.019", "H 1.352 1.617 -0.425", "H -1.264 -0.655 2.403", "H -2.151 -1.750 3.077"], "intermediate 1": ["N -0.162 -0.021 -2.321", "Si -0.458 -0.624 -0.685", "N -0.645 -2.345 -0.317", "F -2.205 -0.552 -1.029", "N -0.759 0.530 0.600", "Si -2.268 1.228 1.022", "O -0.677 -2.559 2.423", "N 2.288 1.845 -0.580", "O 1.826 -1.427 2.320", "O 1.298 -0.660 -0.382", "O 0.108 2.716 -2.195", "H -0.902 -0.204 -2.997", "H 0.733 -0.279 -2.733", "H -1.479 -2.794 -0.690", "H 0.165 -2.930 -0.517", "H 0.038 0.826 1.156", "H -2.896 2.042 -0.056", "H -2.018 2.158 2.162", "H -3.297 0.257 1.486", "H -1.312 -1.915 2.770", "H -0.744 -2.476 1.417", "H 2.383 2.279 0.343", "H 1.562 2.351 -1.135", "H 3.190 1.892 -1.064", "H 2.480 -2.134 2.420", "H 0.950 -1.865 2.463", "H 1.968 0.827 -0.478", "H 1.530 -0.958 0.522", "H -0.621 3.071 -1.664", "H -0.076 1.725 -2.261"], "saddle 2": ["N -1.488 1.360 -0.568", "Si -0.253 0.039 -0.546", "N 0.823 -0.243 -1.897", "F -1.454 -1.000 -1.309", "N -0.316 -1.009 0.844", "Si -1.288 -2.416 1.036", "O 2.083 3.131 -1.246", "N -2.838 1.231 1.662", "O 0.964 1.119 0.191", "O 3.359 -0.238 0.620", "O 2.500 -2.338 -1.117", "H -2.184 1.262 -1.309", "H -1.093 2.300 -0.632", "H 0.393 -0.544 -2.769", "H 1.532 0.462 -2.088", "H 0.330 -0.810 1.605", "H -1.009 -3.498 0.054", "H -2.751 -2.146 0.989", "H -0.992 -2.971 2.387", "H 3.021 2.901 -1.309", "H -3.429 0.394 1.662", "H -2.192 1.313 0.587", "H -3.443 2.045 1.805", "H -2.200 1.163 2.460", "H 0.712 1.470 1.057", "H 1.680 2.395 -0.718", "H 2.530 0.283 0.499", "H 3.190 -1.044 0.089", "H 1.961 -2.973 -0.620", "H 1.850 -1.638 -1.420"], "intermediate 2": ["N 1.433 0.694 -1.279", "Si 0.130 0.878 -0.118", "N -1.156 0.456 -1.583", "F 1.260 1.224 1.139", "N -0.681 2.388 0.169", "Si -0.258 3.557 1.364", "O -1.982 -2.558 -0.146", "N 0.490 -1.265 3.076", "O -0.429 -0.504 0.633", "O 1.978 -2.028 -1.501", "O -0.582 -2.399 -2.564", "H 2.310 1.141 -1.018", "H 1.241 0.902 -2.259", "H -1.164 1.154 -2.333", "H -2.116 0.395 -1.231", "H -1.491 2.631 -0.398", "H -1.232 4.677 1.243", "H 1.103 4.129 1.186", "H -0.340 3.046 2.758", "H -1.425 -1.802 0.185", "H -1.746 -3.310 0.417", "H 0.325 -0.547 3.786", "H 0.041 -2.120 3.414", "H 1.497 -1.445 3.074", "H -0.952 -0.456 -2.022", "H -0.046 -0.738 1.538", "H 2.709 -2.122 -2.130", "H 1.841 -1.039 -1.404", "H 0.347 -2.344 -2.243", "H -1.104 -2.597 -1.754"], "saddle 3": ["N 1.533 0.895 -0.915", "Si -0.026 0.752 -0.107", "N -0.876 0.519 -1.963", "F 0.736 1.047 1.425", "N -1.089 2.107 0.155", "Si -1.151 3.086 1.571", "O -3.122 -1.275 0.146", "N 0.998 -2.050 1.781", "O -0.524 -0.766 0.259", "O 2.761 -1.611 -0.683", "O 0.242 -2.677 -1.522", "H 2.212 1.477 -0.426", "H 1.555 1.138 -1.904", "H -1.868 0.284 -1.875", "H -0.444 -0.261 -2.465", "H -1.769 2.349 -0.563", "H -2.237 4.084 1.363", "H 0.100 3.845 1.836", "H -1.476 2.333 2.812", "H -2.144 -1.065 0.211", "H -3.551 -0.634 0.731", "H 1.180 -1.595 2.679", "H 0.665 -3.000 1.960", "H 1.878 -2.106 1.254", "H -0.816 1.339 -2.574", "H 0.224 -1.416 1.103", "H 3.596 -1.591 -1.174", "H 2.363 -0.698 -0.798", "H 1.199 -2.510 -1.404", "H -0.151 -1.999 -0.914"], "intermediate 3": ["N 1.510 0.860 -0.885", "Si -0.063 0.722 -0.093", "N -0.889 0.523 -1.976", "F 0.692 1.017 1.449", "N -1.103 2.101 0.155", "Si -1.155 3.085 1.567", "O -3.167 -1.223 0.090", "N 1.113 -2.049 1.738", "O -0.583 -0.780 0.260", "O 2.731 -1.631 -0.662", "O 0.166 -2.672 -1.494", "H 2.180 1.444 -0.384", "H 1.540 1.117 -1.870", "H -1.887 0.308 -1.904", "H -0.465 -0.267 -2.470", "H -1.776 2.351 -0.567", "H -2.222 4.103 1.351", "H 0.107 3.825 1.838", "H -1.501 2.345 2.811", "H -2.180 -1.035 0.175", "H -3.594 -0.544 0.633", "H 1.347 -1.571 2.612", "H 0.827 -3.010 1.948", "H 1.940 -2.064 1.119", "H -0.801 1.342 -2.586", "H 0.320 -1.500 1.182", "H 3.644 -1.569 -0.977", "H 2.337 -0.713 -0.778", "H 1.129 -2.540 -1.405", "H -0.194 -1.977 -0.875"], "saddle 4": ["N 1.615 1.283 -0.705", "Si -0.333 0.901 -0.163", "N -0.669 2.534 -0.565", "F -2.017 0.574 0.057", "N -0.364 -0.365 -1.505", "Si -1.820 -0.448 -2.534", "O 1.538 1.980 2.803", "N -0.227 -2.653 -0.225", "O -1.174 -1.523 2.493", "O 0.182 0.329 1.253", "O 2.325 -1.228 1.275", "H 2.199 0.449 -0.592", "H 2.011 1.985 -0.073", "H 0.028 3.249 -0.748", "H -1.603 2.919 -0.465", "H -0.290 -1.447 -0.922", "H -1.387 -1.051 -3.818", "H -2.812 -1.334 -1.891", "H -2.385 0.892 -2.792", "H 0.744 -2.949 -0.101", "H 1.514 -0.635 1.282", "H 0.910 2.640 3.133", "H -0.630 -2.511 0.710", "H 0.991 1.373 2.217", "H 2.973 -0.765 1.826", "H -0.703 -0.761 2.022", "H -2.114 -1.296 2.460", "H 1.755 1.630 -1.659", "H 0.475 -0.356 -2.093", "H -0.732 -3.415 -0.683"], "intermediate 4": ["N 1.531 2.317 0.200", "Si 0.331 0.928 -0.586", "N 1.614 0.434 -1.609", "F -0.589 2.216 -1.094", "N -0.925 -0.232 -1.570", "Si -2.511 -0.469 -0.775", "O -1.662 1.739 2.440", "N 0.247 -2.857 -1.594", "O 0.222 -2.245 1.465", "O -0.067 0.327 0.848", "O 1.608 0.515 2.929", "H 2.329 1.909 0.698", "H 1.018 2.874 0.889", "H 1.547 -0.351 -2.249", "H 2.571 0.759 -1.511", "H -0.484 -1.191 -1.678", "H -2.376 -1.542 0.227", "H -2.975 0.793 -0.168", "H -3.474 -0.890 -1.823", "H 0.405 -2.926 -0.583", "H 0.983 0.474 2.150", "H -2.480 1.896 1.946", "H -0.344 -3.645 -1.865", "H -1.088 1.208 1.814", "H 1.452 1.384 3.325", "H 0.101 -1.284 1.209", "H 1.005 -2.248 2.034", "H 1.909 2.976 -0.488", "H -1.048 0.123 -2.526", "H 1.150 -2.991 -2.055"], "saddle 5": ["N 2.320 1.008 0.422", "Si 1.159 -0.182 -0.467", "N 0.386 1.040 -1.406", "F 2.383 -0.974 -1.214", "N -0.105 -1.701 -1.861", "Si -1.864 -1.621 -1.820", "O -1.515 0.019 2.142", "N 0.668 2.834 1.869", "O -0.026 -3.485 0.773", "O 0.520 -0.910 0.778", "O -1.974 1.883 0.104", "H 2.913 0.503 1.088", "H 1.763 1.718 0.987", "H -0.029 0.807 -2.304", "H 0.851 1.945 -1.478", "H 0.246 -2.576 -1.459", "H -2.497 -2.797 -2.472", "H -2.306 -1.559 -0.412", "H -2.264 -0.396 -2.548", "H 0.519 2.553 2.841", "H -1.929 1.253 0.858", "H -2.174 -0.691 2.149", "H 0.959 3.813 1.888", "H -0.734 -0.356 1.626", "H -1.200 1.622 -0.447", "H 0.209 -2.507 0.796", "H 0.737 -3.935 1.161", "H 2.952 1.531 -0.194", "H 0.279 -1.637 -2.808", "H -0.245 2.799 1.408"], "the products' complex": ["N -3.315 0.179 -0.845", "Si -1.833 0.363 0.000", "N -1.424 -1.549 -0.411", "F -2.223 1.971 0.442", "N 1.357 -0.177 2.055", "Si 2.332 1.079 1.350", "O 1.287 -2.509 0.521", "N 1.204 -0.796 -2.140", "O -0.423 0.853 -0.735", "O 0.325 3.391 -1.259", "O -1.659 -0.104 1.616", "H 1.403 -1.720 1.119", "H -3.954 0.959 -0.970", "H -1.421 -1.744 -1.416", "H -0.513 -1.871 -0.047", "H 0.338 -0.092 1.953", "H 2.606 0.797 -0.078", "H 3.621 1.087 2.088", "H 1.724 2.434 1.439", "H 2.026 -0.285 -2.467", "H 0.032 2.469 -1.034", "H -2.132 -2.163 0.001", "H 1.536 -1.524 -1.502", "H 1.566 -0.385 3.033", "H -3.592 -0.638 -1.378", "H 0.807 -1.269 -2.955", "H 0.155 0.212 -1.260", "H 1.252 -3.273 1.115", "H 0.795 3.695 -0.469", "H -1.877 0.608 2.235"], "saddle 6": ["N 0.827 1.809 -0.160", "Si -0.714 0.657 0.736", "N -1.585 2.141 0.795", "F -2.101 -0.206 1.285", "N -0.781 -0.261 -0.841", "Si -1.969 0.239 -2.048", "O 1.996 1.713 2.999", "N -1.099 -2.749 -0.145", "O 2.181 -1.510 0.881", "O 0.358 0.080 1.783", "O 1.976 -0.991 -1.781", "H 1.613 1.211 -0.427", "H 1.197 2.481 0.518", "H -1.176 3.060 0.661", "H -2.490 2.187 1.253", "H -0.975 -1.499 -0.508", "H -1.918 -0.736 -3.166", "H -3.316 0.224 -1.439", "H -1.665 1.589 -2.576", "H -2.079 -3.045 -0.153", "H 2.118 -1.203 -0.821", "H 2.838 1.625 2.530", "H -0.574 -3.378 -0.758", "H 1.364 1.085 2.515", "H 2.665 -0.346 -1.999", "H 1.443 -0.906 1.251", "H 1.903 -2.415 1.087", "H 0.561 2.340 -0.994", "H 0.150 -0.328 -1.284", "H -0.744 -2.868 0.808"]}, "notes_on_the_results": {"doubts": ["Another path's highest level is nearly as low, and its barrier differs by over 10 kJ/mol. Which of the two is taken is uncertain."]}, "run_times": ["search by a learned potential (OrbMol-v2) plus a model of solvation (30 atoms): 821 s on 32 vCPUs (AMD EPYC).", "convergence of saddles, with the descents to their ends, by B3LYP-D4 in C-PCM water, in PySCF, 13 runs (30 atoms): 283 to 1,011 s each on 8 vCPUs (AMD EPYC, Intel Xeon).", "relaxation of the lowest candidates by B3LYP-D4 in C-PCM water, in PySCF, 6 runs (30 atoms): 431 to 787 s each on 8 vCPUs (AMD EPYC).", "vibrations by B3LYP-D4 in C-PCM water, in PySCF, 12 runs (30 atoms): 456 to 851 s each on 32 vCPUs (AMD EPYC, Intel Xeon).", "search by a learned potential (OrbMol-v2) plus a model of solvation, 2 runs (14 to 16 atoms): 185 to 433 s each on 16 vCPUs (AMD EPYC).", "relaxation of the lowest candidates by B3LYP-D4 in C-PCM water, in PySCF, 5 runs (3 to 16 atoms): 17 to 169 s each on 4 vCPUs (AMD EPYC).", "vibrations by B3LYP-D4 in C-PCM water, in PySCF (14 atoms): 147 s on 16 vCPUs (AMD EPYC).", "vibrations by B3LYP-D4 in C-PCM water, in PySCF, 4 runs (3 to 16 atoms): 7 to 267 s each on 4 vCPUs (AMD EPYC).", "search by a learned potential (OrbMol-v2) plus a model of solvation, 3 runs (3 to 10 atoms): 10 to 41 s each on 4 vCPUs (AMD EPYC).", "def2-TZVPD single points in PySCF, in four functionals in SMD water, and in ωB97M-V also in C-PCM and a vacuum, 17 runs (3 to 30 atoms): 18 to 1,319 s each on 4 vCPUs (AMD EPYC, Intel Xeon)."]}